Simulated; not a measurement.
{"formula": "Y2ScRu3", "space_group": "Cmmm", "property": "electric field gradients and quadrupole couplings", "method": {"name": "r²SCAN", "program": "dft", "known_error": "In our tests on 74 crystals, 83 quadrupole couplings of various elements lay typically 10% from the measured ones, and within 25% four times in five, though small ones can be far off."}, "notes": ["The gradients are for atoms at rest. Vzz is the tensor's principal value of largest size. A coupling is the size of eQVzz/h, for the isotope's tabulated quadrupole moment Q (Stone, IAEA, INDC(NDS)-0833, 2021). A site's number counts its element's sites in the structure's order."], "caution": "Some of these results are doubtful; see the notes after them.", "structure": {"cell": {"a": 4.701, "b": 14.117, "c": 6.663}, "sites": [["Y", "2a", 0, 0, 0], ["Y", "2d", 0, 0, 0.5], ["Y", "4i", 0, 0.3334, 0], ["Sc", "4j", 0, 0.3304, 0.5], ["Ru", "4l", 0, 0.5, 0.258], ["Ru", "8n", 0, 0.1701, 0.2613]], "relaxed_in": "r²SCAN", "starting_structure": "a calculated one from the Alexandria database"}, "values": {"sites": {"Y1": {"Vzz_1e21_V_per_m2": null}, "Y2": {"Vzz_1e21_V_per_m2": 3.05, "asymmetry": 0.43}, "Y3": {"Vzz_1e21_V_per_m2": -2.79, "asymmetry": 0.05}, "Sc": {"Vzz_1e21_V_per_m2": 0.28, "asymmetry": 0.48, "Vzz_axis": "along c", "isotope": "45Sc", "quadrupole_coupling_size_MHz": 1.5, "highest_NQR_line_MHz": 0.313}, "Ru1": {"Vzz_1e21_V_per_m2": 2.0, "asymmetry": 0.79, "isotope": "101Ru", "quadrupole_coupling_size_MHz": 22.2, "highest_NQR_line_MHz": 6.09}, "Ru2": {"Vzz_1e21_V_per_m2": 1.12, "asymmetry": 0.89, "isotope": "101Ru", "quadrupole_coupling_size_MHz": 12.5, "highest_NQR_line_MHz": 3.37}}}, "ground_state": {"method": "r²SCAN", "program": "dft", "energy_above_hull_meV_per_atom": 49, "magnetic_order": "none"}, "notes_on_the_results": {"notes": ["In 10²¹ V/m², Vzz comes out as −0.16 (asymmetry 0.59) at Y1. That isn't given as a value, since it changes much with the k-points.", "At Sc, a coarser mesh of k-points changes the gradient by 6%.", "At Y2, Y3, Ru1 and Ru2, a coarser mesh of k-points may change the gradient by up to a quarter, or by 0.04 × 10²¹ V/m² where it is small.", "Where the asymmetry is near 1, Vzz's sign and axis say little."]}, "run_times": {"this_property": ["r²SCAN single point with electric field gradients, 2 runs (12 atoms): 13 s (432 k-points) and 45 s (900 k-points) on 16 vCPUs (Intel Xeon)."]}}